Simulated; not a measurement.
{"formula": "Zr3TiC2Sb2", "space_group": "P3m1", "property": "relaxed structure and formation energy", "method": {"name": "r²SCAN", "program": "dft", "known_error": "On compounds other than oxides and halides in our tests, it missed measured formation enthalpies by 0.06 eV per atom and volumes by 1.6% on average. Its competing phases and elements may have used any of our builds. Put on one zero, their energies agreed within 0.13 meV per atom in nine of ten, but about one magnetic run in fifty ended in another state."}, "notes": ["A learned potential took the relaxation's first steps, and DFT finished it. No distortion of lower symmetry was looked for, except any that an order of spins or orbitals brings, so the crystal may be unstable against one.", "The values with spin–orbit coupling rest on a further run, with no atom moved. All the others leave it out.", "The hull is built from a list of measured and predicted phases of these elements, in the same method. Most of those were relaxed by a learned potential and then loosely by DFT, which in a few left the potential's cell as it was.", "In our tests the cohesive energies of 22 transition metals missed by 0.4 eV per atom on average, and a compound carries its elements' errors in proportion.", "The states at the Fermi level are averaged over about 0.1 eV.", "A label such as Zr1 counts that element's sites, in the structure's order.", "Our list of phases has no other structure of this formula, so none was compared."], "structure": {"cell": {"a": 3.407, "c": 13.725}, "sites": [["Zr", "1a", 0, 0, 0], ["Zr", "1a", 0, 0, 0.3346], ["Zr", "1b", "1/3", "2/3", 0.5144], ["Ti", "1b", "1/3", "2/3", 0.8335], ["C", "1c", "2/3", "1/3", 0.4245], ["C", "1c", "2/3", "1/3", 0.9095], ["Sb", "1a", 0, 0, 0.6816], ["Sb", "1b", "1/3", "2/3", 0.1673]], "relaxed_in": "r²SCAN", "before_relaxation": {"source": "a calculated one from the Open Quantum Materials Database", "space_group": "P3m1", "cell": {"a": 3.4, "c": 13.865}, "sites": [["Zr", "1a", 0, 0, 0], ["Zr", "1a", 0, 0, 0.335], ["Zr", "1b", "1/3", "2/3", 0.5145], ["Ti", "1b", "1/3", "2/3", 0.8351], ["C", "1c", "2/3", "1/3", 0.4248], ["C", "1c", "2/3", "1/3", 0.9099], ["Sb", "1a", 0, 0, 0.6825], ["Sb", "1b", "1/3", "2/3", 0.1676]]}}, "values": {"formation_energy_eV_per_atom": -0.853, "energy_above_hull_meV_per_atom": 55, "cohesive_energy_eV_per_atom": 6.11, "band_gap_eV": 0.0, "states_at_fermi_level_per_eV_per_atom": 0.54, "unenhanced_sommerfeld_coefficient_mJ_per_K2_per_mol_of_atoms": 1.27, "density_g_per_cm3": 7.09, "volume_Å3_per_atom": 17.24, "magnetic_order": "none", "formation_energy_with_spin_orbit_eV_per_atom": -0.853, "band_gap_with_spin_orbit_eV": 0.0, "states_at_fermi_level_with_spin_orbit_per_eV_per_atom": 0.54, "dimensions_of_bonding": 3, "is_polar": true, "nearest_neighbours_Å": {"Ti–C": 2.23, "Zr–C": 2.32, "Ti–Sb": 2.87, "Zr–Sb": 3.02}, "neighbours": {"Zr1": "3 C at 2.33 Å, 3 Ti at 3.02 Å, 3 Sb at 3.02 Å and 6 Zr at 3.41 Å", "Zr2 and Zr3": "3 C at 2.32 Å, 3 Sb at 3.02 Å and 9 Zr at 3.16 to 3.41 Å", "Ti": "3 C at 2.23 Å, 3 Sb at 2.87 Å, 3 Zr at 3.02 Å and 6 Ti at 3.41 Å", "C1": "6 Zr at 2.32 Å [CZr₆ octahedron, angles 86 to 94°]", "C2": "3 Ti at 2.23 Å and 3 Zr at 2.33 Å [CTi₃Zr₃ octahedron, angles 83 to 100°]", "Sb1": "3 Ti at 2.87 Å, 3 Zr at 3.02 Å and 6 Sb at 3.41 Å", "Sb2": "6 Zr at 3.02 Å and 6 Sb at 3.41 Å [anticuboctahedron]"}, "lowest_mixture_of_other_formulas": [{"formula": "ZrSb", "space_group": "Cmcm", "share_of_atoms": 0.375, "formation_energy_eV_per_atom": -0.814, "structure_is_from": "the Materials Project"}, {"formula": "Zr3C2Sb", "space_group": "P6_3/mmc", "share_of_atoms": 0.375, "formation_energy_eV_per_atom": -0.952, "structure_is_from": "OQMD"}, {"formula": "TiC", "space_group": "Fm-3m", "share_of_atoms": 0.25, "formation_energy_eV_per_atom": -0.98, "structure_is_from": "the Materials Project"}], "energy_above_that_mixture_meV_per_atom": 55}, "notes_on_the_results": {"notes": ["Through its 3 C, Zr1 shares edges with 3 Ti, and corners with 6 Zr (Zr–C–Zr 94°) and 3 Ti. Through their 3 C, Zr2 and Zr3 each share edges with 3 Zr, and corners with 9 Zr (Zr–C–Zr 94 to 180°). Through its 3 C, Ti shares edges with 3 Zr, and corners with 3 Zr and 6 Ti (Ti–C–Ti 100°). That count leaves out Sb.", "The formation energy is relative to ω-Zr (lower in r²SCAN than its usual form), ω-Ti (lower in r²SCAN than its usual form), graphite and rhombohedral Sb.", "No lower state came from starting with parallel or opposed spins."]}, "run_times": {"relaxation_and_ground_state": ["The learned potential PET-MAD, first guess at the structure, which DFT may not use (8 atoms): 16 s on 4 vCPUs (AMD EPYC).", "r²SCAN single point, 7 runs (8 atoms): from 10 s (288 k-points, light settings) to 31 s (900 k-points) on 4 vCPUs (AMD EPYC), summing to 1.9 min.", "r²SCAN single point, 3 runs (16 atoms, spin-polarised, light settings): from 12 s to 22 s (both of those: 144 k-points) on 16 vCPUs (AMD EPYC), summing to 53 s.", "r²SCAN relaxation (8 atoms, 288 k-points, 6 steps): 24 s on 4 vCPUs (AMD EPYC).", "r²SCAN relaxation (8 atoms, 900 k-points, 3 steps): 10 s on 16 vCPUs (AMD EPYC).", "r²SCAN single point with band energies (8 atoms, 432 k-points, bands at 211 k-points): 10 s on 16 vCPUs (AMD EPYC).", "r²SCAN single point with density of states (8 atoms, 225 k-points, 1,800-point k-mesh for the density of states): 11 s on 16 vCPUs (AMD EPYC).", "r²SCAN+SOC single point with density of states (8 atoms, 225 k-points, 1,800-point k-mesh for the density of states): 27 s on 16 vCPUs (AMD EPYC).", "Together these used 40 vCPU-minutes."]}}